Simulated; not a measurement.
{"material": "amorphous SiO₂/largely crystalline HfO₂ with an oxide layer of 75% Ta and 25% Cs", "family": "dipole layers between amorphous silica and largely crystalline hafnia", "design": {"dopant": "Ta", "codopant": "Cs", "share": 25}, "added_cations_1e14_per_cm2": {"Cs": 1.81, "Ta": 5.44}, "method": "Learned potentials made this structure. NEP89 quenched the two films, and PET-MAD relaxed them, and then, with every mass set to 25 u, melted the middle of the stack at 5000 K, held it at 3200 K for 4.5 ps, cooled it to 1400 K in 9 ps and then to 100 K, and relaxed it. r²SCAN at 500 eV (PAW, Γ point, dipole correction) then relaxed it for up to 12 steps, towards 0.12 eV/Å. Atoms tagged 0 stayed where the potentials put them, and those tagged 2 moved as one body. The undoped stacks' and crystalline oxides' values were calculated beforehand in the DFT code, with the same PAW files. A threshold shift is the vacuum step of a blank, which is the same stack with a layer of HfO₂, less this stack's.", "check_against_measurements": "This method missed its check: for six elements, differences between mean shifts were 0.32 V off, where 0.25 was allowed and predicting no change gives 0.44. That supports a large change's direction, and not its size. The other quantities are unchecked. No measured shift was compared for Cs.", "limits": "There is no silicon channel, gate metal or fixed charge, and the layer was put at the interface by hand. The potentials have no explicit long-range electrostatics. PET-MAD's energies favour large dipoles more than r²SCAN's do, so it probably exaggerates differences between layers. The slab's free faces can set its gap. The melt's height is fixed by an assumed volume for each oxide, which the added thickness mostly repeats.", "note": "This is one small glass. Its step scatters from glass to glass by 0.6 to 1.2 V, depending on the layer, so only the mean of many is a prediction. A state's shares are as the DFT code divides it among the atoms, and another division would give other shares.", "zero_of_the_shifts": "The blank only adds HfO₂ to HfO₂, which should shift nothing, yet its vacuum step lies 0.26 ± 0.05 V from that of the stack with no layer, for an unknown cause. So the zero of these shifts is unsure by about that much, and those from the blank were mostly more negative than the measured ones.", "threshold_shift_of_all_cells_V": {"mean": -0.837, "standard_error": 0.093, "cells": 128, "mean_from_the_stack_with_no_layer": -0.572}, "r2SCAN": {"vacuum_step_hafnia_less_silica_eV": -3.124, "slab_gap_eV": 0.712, "highest_filled_state_shares": {"O": 0.93, "Si": 0.07, "Hf": 0.0, "Cs": 0.0, "Ta": 0.0}, "lowest_empty_state_shares": {"O": 0.36, "Si": 0.0, "Hf": 0.06, "Cs": 0.0, "Ta": 0.58}, "threshold_shift_V": 1.201, "largest_force_left_eV_per_angstrom": 0.11, "dopants": {"Cs": {"effective_coordination_number": 6.6, "oxygen_bond_angstrom": 3.159, "share_of_its_oxygens_on_Si": 0.8, "share_of_its_oxygens_on_Hf": 0.13}, "Ta": {"effective_coordination_number": 4.84, "oxygen_bond_angstrom": 1.934, "share_of_its_oxygens_on_Si": 0.25, "share_of_its_oxygens_on_Hf": 0.62}}, "Si_O_Si_bridges": 43, "oxygens_on_one_Si": 10, "O_O_bonds": 0}, "structure_from_the_learned_potentials": {"cell_angstrom": [10.5, 10.5, 30.0], "elements": "O O O O O Si O Si O O O O Si O Si O Si O Si O O O O Si O Si Si Si O Si O O O Si O Si Si O Si Si O O Si O O Si O Si O O O O O O O Si Si O O O O Si O O O O O O Si O O Si O O O O Hf O Hf Hf Hf Hf O O O O O O O Hf O O O O O O Hf O Hf Hf O O O O O O Hf O O O O Hf O Hf O O O Hf O Hf O O O O Hf O O O O O Hf Hf Hf O O Hf Hf O O Hf O Hf Hf Hf O O O O O O O O O O Cs O Ta O Ta Ta O Ta O O Ta Ta Cs O", "tags": "111010001010100110011111111010010001111111010010001100111010000001000010112111222221212221211121221211112122112121212222221122122212111112112112111111111111111111111111", "positions_angstrom": [[5.209, 0.862, 10.696], [1.676, 8.139, 10.066], [4.403, 5.396, 12.383], [7.817, 4.798, 8.115], [0.835, 4.7, 11.828], [1.522, 1.25, 6.364], [5.402, 3.393, 7.858], [4.64, 0.647, 6.496], [8.42, 9.933, 14.491], [2.52, 8.545, 5.544], [4.295, 4.454, 9.927], [1.077, 5.396, 6.845], [5.118, 10.341, 9.458], [9.558, 6.74, 8.076], [8.636, 4.002, 6.959], [9.662, 1.156, 9.799], [0.137, 8.505, 10.602], [3.071, 0.876, 6.25], [10.462, 2.067, 8.718], [7.75, 2.074, 14.548], [4.337, 7.412, 16.146], [7.545, 6.981, 9.527], [3.83, 0.81, 13.076], [9.419, 5.524, 14.703], [0.554, 1.975, 11.956], [7.77, 8.566, 8.997], [7.846, 0.747, 13.625], [1.106, 8.886, 6.262], [9.17, 5.332, 13.093], [4.436, 5.568, 5.863], [0.708, 10.421, 5.802], [0.815, 3.115, 9.695], [4.964, 9.688, 5.862], [10.241, 6.297, 6.657], [1.336, 2.779, 5.759], [1.663, 3.835, 15.566], [4.232, 4.086, 11.549], [6.392, 9.324, 9.662], [5.167, 1.31, 12.22], [10.078, 0.821, 11.37], [2.302, 0.973, 16.74], [9.22, 5.159, 10.389], [2.011, 4.146, 6.391], [10.348, 7.212, 11.61], [1.316, 8.785, 7.888], [4.153, 4.334, 8.343], [2.848, 3.186, 11.571], [5.995, 3.208, 6.334], [0.04, 7.7, 5.879], [4.352, 5.691, 7.484], [9.24, 8.829, 9.834], [7.853, 8.924, 7.488], [7.597, 3.036, 6.228], [9.241, 5.176, 5.99], [3.593, 9.739, 9.718], [1.289, 3.235, 11.23], [10.023, 5.621, 11.72], [9.753, 3.099, 7.7], [0.238, 4.656, 15.221], [5.626, 4.54, 5.469], [3.855, 8.33, 7.783], [4.02, 8.399, 6.153], [4.667, 7.1, 5.417], [5.421, 1.825, 5.73], [1.115, 1.322, 7.909], [0.339, 9.884, 11.473], [2.792, 3.655, 7.744], [5.012, 0.698, 8.08], [2.661, 8.774, 8.806], [3.067, 4.83, 5.349], [5.306, 2.928, 12.152], [8.626, 5.834, 9.045], [2.609, 8.492, 20.579], [6.425, 2.453, 17.249], [2.157, 2.177, 24.65], [3.963, 5.235, 18.558], [7.554, 4.16, 20.613], [5.659, 5.723, 21.009], [7.407, 8.575, 24.222], [2.155, 5.988, 23.127], [0.406, 8.576, 24.225], [0.407, 3.324, 24.225], [7.407, 7.102, 22.834], [9.237, 3.306, 20.926], [0.406, 9.826, 22.64], [7.073, 8.105, 16.135], [0.407, 1.853, 22.835], [5.658, 7.43, 24.649], [0.407, 4.576, 22.642], [2.014, 1.994, 18.499], [9.154, 9.869, 24.596], [2.12, 5.55, 21.025], [2.388, 3.234, 20.089], [3.403, 9.075, 17.941], [9.156, 2.177, 24.648], [0.958, 10.466, 18.65], [3.907, 8.574, 24.226], [7.406, 1.852, 22.834], [6.93, 7.114, 20.137], [5.656, 5.988, 23.127], [5.649, 5.082, 16.354], [0.245, 7.93, 19.486], [5.724, 8.575, 20.824], [4.784, 10.499, 15.858], [2.156, 7.428, 24.651], [8.138, 8.574, 19.677], [5.655, 0.739, 23.124], [9.156, 7.428, 24.65], [6.064, 7.218, 18.26], [7.439, 5.055, 18.661], [3.904, 4.574, 22.643], [4.008, 9.858, 20.399], [7.406, 9.825, 22.639], [5.303, 9.033, 17.044], [3.904, 9.824, 22.641], [2.387, 9.712, 15.097], [2.154, 9.87, 24.599], [2.156, 0.739, 23.125], [0.407, 7.102, 22.836], [9.156, 0.74, 23.124], [5.656, 2.179, 24.649], [5.656, 4.62, 24.601], [5.614, 3.321, 20.149], [5.87, 10.076, 18.705], [7.406, 3.324, 24.225], [3.906, 1.852, 22.836], [9.439, 0.108, 20.733], [3.906, 7.101, 22.838], [7.404, 4.575, 22.642], [2.153, 4.619, 24.602], [0.567, 4.096, 20.525], [9.157, 5.989, 23.126], [7.252, 10.059, 20.536], [1.99, 2.493, 14.706], [4.676, 2.507, 15.073], [3.879, 4.661, 20.466], [5.694, 1.721, 18.931], [9.156, 4.618, 24.598], [5.565, 0.692, 21.031], [6.44, 3.231, 15.522], [5.657, 9.87, 24.598], [9.471, 0.815, 18.829], [0.927, 9.468, 20.631], [3.906, 3.324, 24.226], [8.89, 10.2, 17.204], [7.645, 1.364, 19.468], [1.882, 3.515, 17.152], [1.961, 6.64, 17.306], [2.212, 0.488, 21.016], [2.855, 4.957, 15.311], [9.489, 7.156, 14.874], [8.942, 6.935, 17.365], [3.788, 1.113, 19.029], [8.523, 5.948, 20.903], [2.574, 7.412, 13.121], [8.062, 5.011, 15.542], [0.234, 6.809, 18.095], [6.349, 0.512, 13.037], [3.65, 5.834, 16.793], [3.418, 1.104, 14.899], [0.101, 5.19, 18.954], [8.871, 8.769, 15.932], [0.09, 2.423, 18.969], [8.78, 0.847, 12.32], [7.139, 6.078, 17.152], [1.939, 9.596, 16.892], [6.541, 7.319, 12.324], [0.309, 8.57, 16.684]]}, "structure_after_r2SCAN": {"cell_angstrom": [10.5, 10.5, 30.0], "elements": "O O O O O Si O Si O O O O Si O Si O Si O Si O O O O Si O Si Si Si O Si O O O Si O Si Si O Si Si O O Si O O Si O Si O O O O O O O Si Si O O O O Si O O O O O O Si O O Si O O O O Hf O Hf Hf Hf Hf O O O O O O O Hf O O O O O O Hf O Hf Hf O O O O O O Hf O O O O Hf O Hf O O O Hf O Hf O O O O Hf O O O O O Hf Hf Hf O O Hf Hf O O Hf O Hf Hf Hf O O O O O O O O O O Cs O Ta O Ta Ta O Ta O O Ta Ta Cs O", "tags": "111010001010100110011111111010010001111111010010001100111010000001000010112111222221212221211121221211112122112121212222221122122212111112112112111111111111111111111111", "positions_angstrom": [[5.138, 0.958, 10.607], [1.624, 8.25, 10.084], [4.466, 5.454, 12.446], [7.817, 4.798, 8.115], [0.747, 4.684, 11.89], [1.522, 1.25, 6.364], [5.402, 3.393, 7.858], [4.64, 0.647, 6.496], [8.322, 10.31, 14.29], [2.52, 8.545, 5.544], [4.298, 4.546, 9.925], [1.077, 5.396, 6.845], [5.126, 10.34, 9.444], [9.558, 6.74, 8.076], [8.636, 4.002, 6.959], [9.668, 1.148, 9.775], [0.06, 8.553, 10.588], [3.071, 0.876, 6.25], [10.462, 2.067, 8.718], [7.479, 2.44, 14.3], [4.042, 7.939, 15.782], [7.56, 6.981, 9.557], [3.672, 0.995, 12.921], [9.174, 5.824, 14.53], [0.614, 1.941, 11.936], [7.73, 8.566, 8.948], [7.691, 1.085, 13.438], [1.106, 8.886, 6.262], [9.002, 5.45, 12.963], [4.436, 5.568, 5.863], [0.708, 10.421, 5.802], [0.807, 3.127, 9.702], [4.964, 9.688, 5.862], [10.241, 6.297, 6.657], [1.336, 2.779, 5.759], [1.395, 4.188, 15.383], [4.226, 4.195, 11.536], [6.386, 9.34, 9.723], [5.052, 1.418, 12.114], [10.03, 0.882, 11.354], [2.0, 1.225, 16.456], [9.24, 5.111, 10.34], [2.011, 4.146, 6.391], [10.337, 7.216, 11.553], [1.316, 8.785, 7.888], [4.153, 4.334, 8.343], [2.832, 3.318, 11.564], [5.995, 3.208, 6.334], [0.04, 7.7, 5.879], [4.352, 5.691, 7.484], [9.2, 8.862, 9.792], [7.739, 8.896, 7.458], [7.597, 3.036, 6.228], [9.241, 5.176, 5.99], [3.621, 9.694, 9.742], [1.267, 3.263, 11.238], [9.978, 5.641, 11.665], [9.753, 3.099, 7.7], [-0.058, 4.993, 15.184], [5.626, 4.54, 5.469], [3.855, 8.33, 7.783], [4.02, 8.399, 6.153], [4.667, 7.1, 5.417], [5.421, 1.825, 5.73], [1.115, 1.322, 7.909], [0.158, 9.891, 11.561], [2.792, 3.655, 7.744], [5.012, 0.698, 8.08], [2.661, 8.774, 8.806], [3.067, 4.83, 5.349], [5.299, 3.024, 12.1], [8.626, 5.834, 9.045], [2.251, 8.928, 20.274], [6.115, 3.038, 16.834], [1.807, 2.621, 24.247], [3.633, 5.736, 18.205], [7.242, 4.553, 20.237], [5.314, 6.166, 20.636], [7.056, 9.019, 23.82], [1.805, 6.432, 22.724], [0.056, 9.02, 23.822], [0.056, 3.768, 23.822], [7.057, 7.546, 22.432], [8.934, 3.736, 20.554], [0.056, 10.27, 22.237], [6.79, 8.446, 15.766], [0.057, 2.297, 22.432], [5.307, 7.874, 24.246], [0.057, 5.02, 22.239], [1.734, 2.263, 18.251], [8.804, 10.313, 24.193], [1.78, 5.973, 20.622], [2.103, 3.635, 19.752], [3.27, 9.533, 17.775], [8.805, 2.621, 24.246], [0.614, 10.802, 18.308], [3.557, 9.018, 23.823], [7.055, 2.296, 22.432], [6.623, 7.512, 19.765], [5.305, 6.432, 22.724], [5.316, 5.594, 15.963], [-0.083, 8.252, 19.194], [5.381, 9.014, 20.372], [4.522, 10.992, 15.65], [1.806, 7.872, 24.248], [7.866, 8.958, 19.446], [5.305, 1.183, 22.721], [8.806, 7.872, 24.247], [5.755, 7.684, 17.899], [7.08, 5.562, 18.365], [3.554, 5.018, 22.241], [3.691, 10.247, 19.978], [7.056, 10.269, 22.236], [5.098, 9.482, 16.724], [3.554, 10.268, 22.238], [2.19, 9.963, 14.846], [1.804, 10.314, 24.196], [1.805, 1.183, 22.722], [0.056, 7.546, 22.433], [8.806, 1.184, 22.721], [5.306, 2.623, 24.246], [5.305, 5.064, 24.198], [5.283, 3.757, 19.749], [5.753, 10.58, 18.286], [7.056, 3.768, 23.822], [3.556, 2.296, 22.433], [9.089, 0.578, 20.364], [3.556, 7.545, 22.436], [7.054, 5.019, 22.239], [1.803, 5.063, 24.199], [0.267, 4.506, 20.121], [8.806, 6.433, 22.723], [6.918, 10.502, 20.122], [1.689, 2.876, 14.477], [4.326, 2.92, 14.781], [3.554, 5.078, 20.084], [5.432, 2.194, 18.488], [8.805, 5.062, 24.195], [5.227, 1.111, 20.64], [6.112, 3.697, 15.057], [5.306, 10.314, 24.195], [9.153, 1.272, 18.479], [0.572, 9.874, 20.254], [3.556, 3.768, 23.823], [8.517, 10.515, 16.98], [7.352, 1.908, 19.112], [1.694, 3.796, 16.926], [1.745, 7.328, 16.993], [1.843, 0.946, 20.569], [2.502, 5.395, 15.096], [9.233, 7.448, 14.632], [8.632, 7.369, 17.097], [3.564, 1.523, 18.65], [8.229, 6.346, 20.548], [2.705, 7.768, 12.812], [7.757, 5.367, 15.297], [-0.037, 7.222, 17.746], [6.219, 0.627, 12.946], [3.4, 6.345, 16.451], [3.125, 1.487, 14.669], [-0.127, 5.55, 18.484], [8.63, 9.116, 15.692], [-0.183, 2.825, 18.65], [8.671, 1.182, 12.174], [6.828, 6.52, 16.79], [1.752, 9.823, 16.61], [6.554, 7.528, 12.238], [0.01, 8.983, 16.376]]}, "run_times": ["melt and quench of 2 cells with the learned potential PET-MAD, 64 runs (168 atoms): 2,110 to 6,771 s each on 4 vCPUs (AMD EPYC, Intel Xeon).", "r²SCAN relaxation, 128 runs (168 atoms): 144 to 1,174 s each on 16 vCPUs (AMD EPYC, Intel Xeon).", "HSE06 single point, 4 runs (168 atoms): 467 to 1,101 s each on 16 vCPUs (AMD EPYC)."]}